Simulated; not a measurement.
{"formula": "Gd2SnS5", "space_group": "Pbam", "property": "relaxed structure and formation energy", "method": {"name": "r²SCAN", "program": "dft", "known_error": "On compounds other than oxides and halides in our tests, it missed measured formation enthalpies by 0.06 eV per atom and volumes by 1.6% on average. Its competing phases and elements may have used one too. Put on one zero, their energies agreed within 0.13 meV per atom in nine of ten, but about one magnetic run in fifty ended in another state."}, "notes": ["A learned potential took the relaxation's first steps, and DFT finished it. No distortion of lower symmetry was looked for, except any that an order of spins or orbitals brings, so the crystal may be unstable against one.", "The values with spin–orbit coupling rest on a further run, with no atom moved and the spins started along c. All the others leave it out.", "The hull is built from a list of measured and predicted phases of these elements, in the same method. Most of those were relaxed by a learned potential and then loosely by DFT, which in a few left the potential's cell as it was.", "A label such as S1 counts that element's sites, in the structure's order.", "Our list of phases has no other structure of this formula, so none was compared.", "r²SCAN can choose the wrong magnetic order, or give one to a crystal that really has none."], "caution": "Some of these results are doubtful; see the notes after them.", "values": {"formation_energy_eV_per_atom": -1.656, "energy_above_hull_meV_per_atom": 2, "cohesive_energy_eV_per_atom": 4.91, "band_gap_eV": 0.41, "gap_is_direct": false, "least_direct_gap_eV": 0.46, "density_g_per_cm3": 5.8, "volume_Å3_per_atom": 21.24, "magnetic_order": "antiferromagnetic", "kind_of_order_is_decided_in_this_method": true, "net_moment_μB_per_formula_unit": 0.0, "formation_energy_with_spin_orbit_eV_per_atom": -1.653, "band_gap_with_spin_orbit_eV": 0.42, "dimensions_of_bonding": 3, "is_polar": false, "nearest_neighbours_Å": {"Sn–S": 2.56, "Gd–S": 2.76}, "neighbours": {"Gd": "8 S at 2.76 to 3.00 Å [1 more S at 3.83 Å]", "Sn": "6 S (4 at 2.56 and 2 at 2.59 Å) [SnS₆ octahedron, angles 83 to 97°]", "S1": "4 Gd at 2.76 Å", "S2": "2 Sn at 2.56 Å (97° apart) and 2 Gd at 2.86 and 2.95 Å", "S3": "1 Sn at 2.59 Å and 4 Gd (2 at 2.92 and 2 at 3.00 Å)"}, "shortest_distances_of_other_pairs_Å": {"Gd–Gd": 3.84, "Sn–Sn": 3.84}, "lowest_mixture_of_other_formulas": [{"formula": "Gd2S3", "space_group": "Pnma", "share_of_atoms": 0.625, "formation_energy_eV_per_atom": -2.356, "structure_is_from": "the Materials Project"}, {"formula": "SnS2", "space_group": "P-3m1", "share_of_atoms": 0.375, "formation_energy_eV_per_atom": -0.492, "structure_is_from": "the Materials Project"}], "energy_above_that_mixture_meV_per_atom": 2}, "measured": ["Measured at an unlisted temperature: a = 7.733 Å, b = 11.290 Å and c = 3.822 Å (Daszkiewicz et al., Acta Crystallographica B, 2008; COD 2104055). The relaxed volume is 1.9% larger. In the measured cell, the relaxed fractional coordinates put every atom within 0.06 Å of its measured place.", "Measured: density 5.907 g/cm³ (orthorhombic, from X-ray cell).", "Measured: volume 20.85 Å³/atom (293 K, diffraction)."], "structure": {"cell": {"a": 7.794, "b": 11.368, "c": 3.836}, "sites": [["Gd", "4g", 0.0311, 0.327, 0], ["Sn", "2b", 0, 0, 0.5], ["S", "2d", 0, 0.5, 0.5], ["S", "4g", 0.1701, 0.0939, 0], ["S", "4h", 0.1737, 0.8058, 0.5]], "relaxed_in": "r²SCAN", "before_relaxation": {"source": "a measured one from the Crystallography Open Database", "space_group": "Pbam", "cell": {"a": 7.733, "b": 11.29, "c": 3.822}, "sites": [["Gd", "4g", 0.0377, 0.3275, 0], ["Sn", "2b", 0, 0, 0.5], ["S", "2d", 0, 0.5, 0.5], ["S", "4g", 0.173, 0.0907, 0], ["S", "4h", 0.1701, 0.8046, 0.5]]}}, "notes_on_the_results": {"notes": ["Through its 8 S, Gd shares faces with 4 Gd, edges with 1 Gd and 2 Sn, and corners with 6 Gd and 4 Sn. Through its 6 S, Sn shares edges with 4 Gd and 2 Sn, and corners with 8 Gd.", "The formation energy is relative to ferromagnetic hcp Gd, grey Sn and orthorhombic S₈.", "The relaxed crystal is itself among the listed phases, one from the Materials Project, and the Materials Project or the COD lists a sample in its space group.", "The band gap is indirect, from a point near k = (0, 0, 0.12) to Γ. At their nearest, the two edges' k-points lie 0.19 Å⁻¹ apart. The least direct gap lies at Γ. Here k is in the reciprocal axes of the conventional cell.", "In r²SCAN, a gap as narrow as this crystal's is often half the real one, or less."]}, "run_times": {"relaxation_and_ground_state": ["r²SCAN single point, 6 runs (16 atoms, spin-polarised): from 16 s (24 k-points) to 29 s (60 k-points, light settings) on 4 vCPUs (AMD EPYC), summing to 2.2 min.", "r²SCAN single point, 14 runs (spin-polarised): from 9 s (16 atoms, 60 k-points, light settings) to 27 s (16 atoms, 120 k-points) on 16 vCPUs (AMD EPYC), summing to 3.5 min.", "r²SCAN relaxation (16 atoms, 60 k-points, spin-polarised, 8 steps): 21 s on 16 vCPUs (AMD EPYC).", "r²SCAN single point with band energies, 3 runs (16 atoms, spin-polarised): from 13 s (40 k-points, bands at 12 k-points) to 45 s (120 k-points, bands at 88 k-points) on 16 vCPUs (AMD EPYC), summing to 80 s.", "r²SCAN+SOC single point with band energies (16 atoms, 40 k-points, bands at 12 k-points): 4.0 min on 16 vCPUs (AMD EPYC).", "Together these used 2.6 vCPU-hours."]}}